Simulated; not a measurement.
{"material": "amorphous Y₀.₈Al₀.₂O₁.₅ on Si", "family": "amorphous insulators on silicon, germanium and other cubic channels", "design": {"channel": "Si", "host": "Y", "guest": "Al", "share": 0.2, "nitrogen": 0}, "what": "one periodic stack of amorphous Y₀.₈Al₀.₂O₁.₅ and Si(001), with two interfaces", "formula": "Al9Y37O85Si88", "method": "A stack is periodic, with two abrupt interfaces on Si(001), and has no native oxide, interlayer, hydrogen or fixed charge. The insulator has just enough extra anions to take the electrons of the faces' cut bonds. The insulator was melted and quenched between the faces by the learned potential PET-MAD, with every mass set to 25 u, under restraints that keep the channel whole, its back bonds free of anions, the anions apart and the film unpolarised. Then r²SCAN relaxed it for up to about eight steps at one k-point, with the channel's inner planes held, and lined up the two sides by the potentials at their atoms. The insulator's edges are medians over 6 cells of the glass alone, which PET-MAD quenched and r²SCAN relaxed. They are from PBE0 with 1/ε∞ of exact exchange, in one snapshot of PET-MAD's zero-point and 300 K vibrations. The channel's edges are HSE06's at r²SCAN's lattice, with the valence edge raised as spin–orbit coupling raises r²SCAN's. The code is our DFT code, but for the channel's lattice and spin–orbit shift and the glass's ε∞, which are VASP's.", "check_against_measurements": {"summary": "This method failed its check, against internal photoemission from one group on 12 channels and photoemission from seven groups on silicon. Between channels, a change in the insulator's conduction edge over the channel's valence edge was 0.68 eV off (root mean square), where 0.5 was allowed and predicting no change gives 0.70. A change of insulator was 0.69 eV off for electrons, against 0.64, and 0.87 for holes, against 0.92. Without silica, both were about twice as far off as predicting no change. Against internal photoemission, the conduction edges of insulators other than silica lay 0.5 eV too low on silicon, on average, and 0.5 eV too high on germanium. Barriers for holes were 0.7 eV too high on average, and Al₂O₃'s and HfO₂'s on silicon 0.9 to 2.3 eV too high. Nine of the alloy channels weren't compared, SiGe among them. The channel's gap, which the barrier for electrons subtracts, is unchecked, as are the density, the permittivity and the bonds.", "properties": {}}, "caveats": ["The potential feels no long-range field, and it sets where the ions near the interface end up, and so the interface's dipole. Melting eight pairs again in r²SCAN moved their mean barriers by up to 0.7 eV, and the standard errors leave that out.", "A stack has a gap if r²SCAN gives it over 0.3 eV at its one k-point. The others are averaged in, and the mean is unsound if they are the majority.", "By our own rule, a cell is partly crystallised if its cations' strongest Bragg peak is over half a perfect crystal's. Glassy ones have 0.15 to 0.4 of it, and some lie between.", "The hybrid's gaps of these glasses can miss those of real films by about 2 eV either way. Silica's is 9.9 eV against a measured 8.9 (Afanas'ev and Stesmans, 2000)."], "against_photoemission": "This very pair wasn't compared. In the check's Y₂O₃ on Si, the insulator's conduction edge over the channel's valence edge is 0.13 eV below the median of 2 series of measurements (whose values span 0.4 eV), and the barrier for holes is 0.14 eV below the median of 2 series of measurements (whose values span 0.8 eV). This design may miss by another amount.", "this_stack": {"electron_barrier_ev": 1.817, "hole_barrier_ev": 3.163, "r2scan_gap_at_one_k_point_ev": 1.229}, "mean_of_all_stacks": {"electron_barrier_ev": 2.044, "hole_barrier_ev": 2.935, "percent_with_a_gap": 80.0}, "partly_crystallised": false, "strongest_bragg_peak_of_the_cations": 0.268, "mean_atom_of_the_channel_faces": {"bonds_to_insulator_anions": 2.0, "bonds_to_insulator_cations": 0.0, "bonds_along_the_face": 0.0, "share_with_under_four_bonds": 0.0}, "largest_force_left_ev_angstrom": 0.134, "quench_ps": 13.8, "structure_from_learned_potential": {"lattice_angstrom": [[10.88, 0.0, 0.0], [0.0, 10.88, 0.0], [0.0, 0.0, 31.373]], "sites_fractional": [["Si", 0.9604, 0.9804, 0.4365], ["Si", 0.267, 0.2572, 0.4303], ["Si", 0.0271, 0.5212, 0.4392], ["Si", 0.2226, 0.7489, 0.4282], ["Si", 0.5227, 0.0122, 0.4407], ["Si", 0.7182, 0.2359, 0.4364], ["Si", 0.4649, 0.4777, 0.4351], ["Si", 0.7523, 0.7723, 0.4312], ["Si", 0.1228, 0.3753, 0.3915], ["Si", 0.3806, 0.1148, 0.3924], ["Si", 0.1078, 0.885, 0.3892], ["Si", 0.3695, 0.6283, 0.3908], ["Si", 0.6123, 0.3743, 0.3919], ["Si", 0.8638, 0.1286, 0.3927], ["Si", 0.6199, 0.8823, 0.3885], ["Si", 0.87, 0.6194, 0.3954], ["Si", 0.9961, 0.249, 0.3487], ["Si", 0.2479, 0.9998, 0.3478], ["Si", 0.993, 0.7451, 0.3479], ["Si", 0.2478, 0.4993, 0.3469], ["Si", 0.497, 0.2455, 0.3471], ["Si", 0.749, 0.003, 0.3462], ["Si", 0.4983, 0.7498, 0.3472], ["Si", 0.7467, 0.4973, 0.3495], ["Si", 0.125, 0.125, 0.3034], ["Si", 0.375, 0.375, 0.3034], ["Si", 0.125, 0.625, 0.3034], ["Si", 0.375, 0.875, 0.3034], ["Si", 0.625, 0.125, 0.3034], ["Si", 0.875, 0.375, 0.3034], ["Si", 0.625, 0.625, 0.3034], ["Si", 0.875, 0.875, 0.3034], ["Si", 0.0, 0.0, 0.2601], ["Si", 0.25, 0.25, 0.2601], ["Si", 0.0, 0.5, 0.2601], ["Si", 0.25, 0.75, 0.2601], ["Si", 0.5, 0.0, 0.2601], ["Si", 0.75, 0.25, 0.2601], ["Si", 0.5, 0.5, 0.2601], ["Si", 0.75, 0.75, 0.2601], ["Si", 0.125, 0.375, 0.2167], ["Si", 0.375, 0.125, 0.2167], ["Si", 0.125, 0.875, 0.2167], ["Si", 0.375, 0.625, 0.2167], ["Si", 0.625, 0.375, 0.2167], ["Si", 0.875, 0.125, 0.2167], ["Si", 0.625, 0.875, 0.2167], ["Si", 0.875, 0.625, 0.2167], ["Si", 0.0, 0.25, 0.1734], ["Si", 0.25, 0.0, 0.1734], ["Si", 0.0, 0.75, 0.1734], ["Si", 0.25, 0.5, 0.1734], ["Si", 0.5, 0.25, 0.1734], ["Si", 0.75, 0.0, 0.1734], ["Si", 0.5, 0.75, 0.1734], ["Si", 0.75, 0.5, 0.1734], ["Si", 0.125, 0.125, 0.13], ["Si", 0.375, 0.375, 0.13], ["Si", 0.125, 0.625, 0.13], ["Si", 0.375, 0.875, 0.13], ["Si", 0.625, 0.125, 0.13], ["Si", 0.875, 0.375, 0.13], ["Si", 0.625, 0.625, 0.13], ["Si", 0.875, 0.875, 0.13], ["Si", 0.9997, 0.0013, 0.0853], ["Si", 0.2521, 0.2488, 0.0855], ["Si", 0.0024, 0.499, 0.0884], ["Si", 0.2567, 0.7482, 0.0879], ["Si", 0.5029, 0.9993, 0.0858], ["Si", 0.7464, 0.2525, 0.0839], ["Si", 0.5024, 0.4985, 0.0832], ["Si", 0.7492, 0.7525, 0.0855], ["Si", 0.1234, 0.3746, 0.0438], ["Si", 0.3848, 0.13, 0.0415], ["Si", 0.1407, 0.8803, 0.046], ["Si", 0.3792, 0.6308, 0.0409], ["Si", 0.6275, 0.38, 0.0352], ["Si", 0.8717, 0.1235, 0.0406], ["Si", 0.6291, 0.8791, 0.0398], ["Si", 0.8871, 0.632, 0.046], ["Si", 0.9803, 0.2674, 0.9997], ["Si", 0.2803, 0.9838, 0.0004], ["Si", 0.033, 0.7424, 0.0046], ["Si", 0.2265, 0.5234, 0.0029], ["Si", 0.5159, 0.2287, 0.9903], ["Si", 0.7306, 0.0226, 0.9934], ["Si", 0.4931, 0.7692, 0.9951], ["Si", 0.7945, 0.4925, 0.0001], ["O", 0.002, 0.066, 0.5674], ["O", 0.6237, 0.1252, 0.9819], ["Al", 0.1915, 0.1391, 0.8384], ["O", 0.5045, 0.2638, 0.7184], ["Y", 0.8335, 0.1396, 0.5291], ["Y", 0.6772, 0.8485, 0.8959], ["O", 0.375, 0.7123, 0.6228], ["O", 0.7782, 0.9715, 0.9477], ["O", 0.1357, 0.5134, 0.5664], ["O", 0.5121, 0.1556, 0.6263], ["Y", 0.1467, 0.8091, 0.8131], ["Y", 0.6663, 0.6491, 0.7326], ["O", 0.5458, 0.7856, 0.5606], ["Y", 0.8869, 0.4437, 0.7611], ["Y", 0.6356, 0.3037, 0.7699], ["O", 0.31, 0.0216, 0.6632], ["Y", 0.3258, 0.8699, 0.9104], ["Y", 0.9753, 0.9852, 0.9112], ["O", 0.6826, 0.5003, 0.7855], ["Y", 0.8419, 0.7176, 0.8232], ["O", 0.4019, 0.5624, 0.7247], ["Y", 0.458, 0.7368, 0.4973], ["Y", 0.749, 0.7548, 0.5364], ["O", 0.6978, 0.3504, 0.887], ["Y", 0.3225, 0.5305, 0.593], ["Y", 0.634, 0.5322, 0.9132], ["O", 0.94, 0.3587, 0.698], ["O", 0.6209, 0.1241, 0.4497], ["O", 0.0947, 0.2167, 0.6416], ["Y", 0.9825, 0.8011, 0.7179], ["Y", 0.5519, 0.0089, 0.5639], ["O", 0.1371, 0.8711, 0.8828], ["O", 0.9963, 0.0063, 0.725], ["O", 0.1838, 0.7687, 0.7413], ["O", 0.5734, 0.9045, 0.6374], ["O", 0.764, 0.2885, 0.4817], ["O", 0.1785, 0.226, 0.5609], ["Y", 0.9202, 0.4996, 0.5604], ["Al", 0.0375, 0.211, 0.5902], ["O", 0.5491, 0.7321, 0.9485], ["O", 0.1235, 0.6418, 0.4464], ["O", 0.0365, 0.6468, 0.8403], ["Al", 0.7317, 0.9065, 0.6589], ["O", 0.232, 0.2061, 0.7226], ["Y", 0.2567, 0.8727, 0.6197], ["O", 0.6989, 0.0079, 0.7045], ["O", 0.3095, 0.3913, 0.6481], ["O", 0.665, 0.6617, 0.8642], ["O", 0.2353, 0.0315, 0.9535], ["O", 0.3811, 0.874, 0.9824], ["O", 0.2893, 0.625, 0.8051], ["O", 0.0868, 0.1522, 0.8803], ["O", 0.7794, 0.5684, 0.9566], ["O", 0.8626, 0.8673, 0.4479], ["O", 0.6516, 0.209, 0.5589], ["Y", 0.9594, 0.8821, 0.5963], ["Y", 0.5103, 0.2665, 0.8699], ["Al", 0.8125, 0.4039, 0.6662], ["O", 0.024, 0.4768, 0.4888], ["Y", 0.3668, 0.2167, 0.7747], ["O", 0.7434, 0.9652, 0.5425], ["Y", 0.2181, 0.3752, 0.5163], ["O", 0.5529, 0.7411, 0.7778], ["Al", 0.2628, 0.6186, 0.7482], ["O", 0.8823, 0.3755, 0.9861], ["O", 0.1419, 0.5018, 0.7454], ["O", 0.8139, 0.2137, 0.7603], ["O", 0.7584, 0.2623, 0.6469], ["O", 0.2899, 0.455, 0.9626], ["O", 0.9446, 0.7084, 0.5468], ["Y", 0.1454, 0.4623, 0.8216], ["O", 0.3873, 0.3825, 0.5503], ["O", 0.4676, 0.3711, 0.8084], ["Y", 0.3086, 0.1909, 0.6168], ["O", 0.488, 0.9532, 0.4867], ["O", 0.4491, 0.2549, 0.9449], ["O", 0.2683, 0.8093, 0.4731], ["O", 0.3249, 0.6328, 0.5319], ["Al", 0.3068, 0.5196, 0.9104], ["O", 0.0032, 0.8188, 0.9616], ["Y", 0.4976, 0.5747, 0.8163], ["O", 0.562, 0.1472, 0.8113], ["Y", 0.8937, 0.2834, 0.8792], ["O", 0.1891, 0.426, 0.8888], ["O", 0.7733, 0.782, 0.6071], ["O", 0.2174, 0.2009, 0.4751], ["Y", 0.4942, 0.4404, 0.6787], ["O", 0.197, 0.2736, 0.8071], ["O", 0.4111, 0.0187, 0.7493], ["Al", 0.7626, 0.6589, 0.6416], ["O", 0.9626, 0.8563, 0.7911], ["O", 0.3303, 0.1626, 0.8692], ["O", 0.789, 0.7656, 0.6862], ["O", 0.1481, 0.8609, 0.5596], ["O", 0.6028, 0.6421, 0.6516], ["O", 0.4502, 0.4878, 0.8864], ["Y", 0.8718, 0.1348, 0.6919], ["O", 0.0002, 0.0375, 0.4819], ["Y", 0.1481, 0.3558, 0.6927], ["Y", 0.5076, 0.0611, 0.6896], ["Y", 0.2057, 0.0104, 0.7261], ["O", 0.5695, 0.4066, 0.6106], ["O", 0.3535, 0.3768, 0.449], ["O", 0.5172, 0.5294, 0.4797], ["Y", 0.1757, 0.0417, 0.5251], ["O", 0.0263, 0.2138, 0.9541], ["O", 0.9216, 0.2988, 0.567], ["O", 0.267, 0.676, 0.9098], ["O", 0.8516, 0.9986, 0.64], ["Y", 0.5286, 0.9355, 0.803], ["O", 0.8819, 0.8109, 0.8859], ["O", 0.6667, 0.7374, 0.4718], ["O", 0.1183, 0.6233, 0.985], ["O", 0.72, 0.9006, 0.822], ["O", 0.2009, 0.0136, 0.8023], ["O", 0.3402, 0.0259, 0.572], ["Y", 0.0556, 0.6929, 0.9076], ["O", 0.7308, 0.5468, 0.5447], ["O", 0.8611, 0.0969, 0.8623], ["O", 0.949, 0.3942, 0.8248], ["O", 0.0782, 0.8356, 0.6511], ["O", 0.7022, 0.4559, 0.7039], ["O", 0.8529, 0.5286, 0.6326], ["Al", 0.5308, 0.7546, 0.6177], ["Y", 0.2256, 0.2355, 0.9262], ["Y", 0.5923, 0.4072, 0.5353], ["O", 0.4845, 0.8946, 0.8702], ["Y", 0.1361, 0.6923, 0.5222], ["O", 0.8686, 0.6439, 0.7543], ["Y", 0.8534, 0.0324, 0.7974], ["Al", 0.6309, 0.2575, 0.6126]]}, "structure_after_r2scan": {"lattice_angstrom": [[10.88, 0.0, 0.0], [0.0, 10.88, 0.0], [0.0, 0.0, 31.373]], "sites_fractional": [["Si", 0.9644, 0.976, 0.4356], ["Si", 0.2704, 0.252, 0.4293], ["Si", 0.0332, 0.5159, 0.4387], ["Si", 0.2259, 0.746, 0.4288], ["Si", 0.5271, 0.0071, 0.4402], ["Si", 0.7197, 0.232, 0.4367], ["Si", 0.4674, 0.4728, 0.435], ["Si", 0.7572, 0.7682, 0.431], ["Si", 0.1261, 0.3712, 0.3912], ["Si", 0.3844, 0.1109, 0.3921], ["Si", 0.1118, 0.8814, 0.3891], ["Si", 0.3726, 0.6263, 0.3914], ["Si", 0.6147, 0.3712, 0.392], ["Si", 0.8664, 0.1267, 0.3931], ["Si", 0.6239, 0.8781, 0.3886], ["Si", 0.874, 0.6153, 0.3959], ["Si", 0.9964, 0.2481, 0.3484], ["Si", 0.2486, 0.9992, 0.3475], ["Si", 0.9937, 0.7436, 0.3478], ["Si", 0.2486, 0.4989, 0.347], ["Si", 0.498, 0.2445, 0.3468], ["Si", 0.7496, 0.003, 0.3462], ["Si", 0.499, 0.7493, 0.3471], ["Si", 0.7476, 0.4967, 0.3493], ["Si", 0.125, 0.125, 0.3034], ["Si", 0.375, 0.375, 0.3034], ["Si", 0.125, 0.625, 0.3034], ["Si", 0.375, 0.875, 0.3034], ["Si", 0.625, 0.125, 0.3034], ["Si", 0.875, 0.375, 0.3034], ["Si", 0.625, 0.625, 0.3034], ["Si", 0.875, 0.875, 0.3034], ["Si", 0.0, 0.0, 0.2601], ["Si", 0.25, 0.25, 0.2601], ["Si", 0.0, 0.5, 0.2601], ["Si", 0.25, 0.75, 0.2601], ["Si", 0.5, 0.0, 0.2601], ["Si", 0.75, 0.25, 0.2601], ["Si", 0.5, 0.5, 0.2601], ["Si", 0.75, 0.75, 0.2601], ["Si", 0.125, 0.375, 0.2167], ["Si", 0.375, 0.125, 0.2167], ["Si", 0.125, 0.875, 0.2167], ["Si", 0.375, 0.625, 0.2167], ["Si", 0.625, 0.375, 0.2167], ["Si", 0.875, 0.125, 0.2167], ["Si", 0.625, 0.875, 0.2167], ["Si", 0.875, 0.625, 0.2167], ["Si", 0.0, 0.25, 0.1734], ["Si", 0.25, 0.0, 0.1734], ["Si", 0.0, 0.75, 0.1734], ["Si", 0.25, 0.5, 0.1734], ["Si", 0.5, 0.25, 0.1734], ["Si", 0.75, 0.0, 0.1734], ["Si", 0.5, 0.75, 0.1734], ["Si", 0.75, 0.5, 0.1734], ["Si", 0.125, 0.125, 0.13], ["Si", 0.375, 0.375, 0.13], ["Si", 0.125, 0.625, 0.13], ["Si", 0.375, 0.875, 0.13], ["Si", 0.625, 0.125, 0.13], ["Si", 0.875, 0.375, 0.13], ["Si", 0.625, 0.625, 0.13], ["Si", 0.875, 0.875, 0.13], ["Si", 0.9975, 0.0033, 0.0852], ["Si", 0.2504, 0.2497, 0.0853], ["Si", 0.0017, 0.4995, 0.088], ["Si", 0.2576, 0.7473, 0.088], ["Si", 0.5024, 0.9999, 0.0859], ["Si", 0.7489, 0.248, 0.0844], ["Si", 0.501, 0.4984, 0.0843], ["Si", 0.7498, 0.7527, 0.0858], ["Si", 0.1224, 0.3759, 0.0427], ["Si", 0.3798, 0.1271, 0.0416], ["Si", 0.1336, 0.8756, 0.0477], ["Si", 0.3841, 0.6333, 0.0405], ["Si", 0.6207, 0.3693, 0.0392], ["Si", 0.8762, 0.1278, 0.0378], ["Si", 0.6324, 0.8822, 0.0403], ["Si", 0.8835, 0.6302, 0.0454], ["Si", 0.9735, 0.284, 0.9957], ["Si", 0.2658, 0.9831, 0.0024], ["Si", 0.0358, 0.7339, 0.0045], ["Si", 0.2351, 0.5204, 0.0037], ["Si", 0.5174, 0.2204, 0.9914], ["Si", 0.736, 0.0194, 0.9924], ["Si", 0.4904, 0.784, 0.9956], ["Si", 0.7707, 0.4911, 0.0057], ["O", 0.0113, 0.0493, 0.5667], ["O", 0.6272, 0.1202, 0.9809], ["Al", 0.212, 0.1117, 0.841], ["O", 0.5183, 0.242, 0.7176], ["Y", 0.8446, 0.1237, 0.5275], ["Y", 0.6922, 0.8283, 0.8954], ["O", 0.3869, 0.6941, 0.623], ["O", 0.7864, 0.9642, 0.9473], ["O", 0.1465, 0.4974, 0.5664], ["O", 0.525, 0.136, 0.6246], ["Y", 0.172, 0.7854, 0.813], ["Y", 0.683, 0.6247, 0.7328], ["O", 0.5563, 0.7713, 0.5608], ["Y", 0.8993, 0.4171, 0.7619], ["Y", 0.6472, 0.279, 0.7705], ["O", 0.3218, 0.0038, 0.6619], ["Y", 0.3567, 0.8578, 0.9097], ["Y", 0.9929, 0.9638, 0.9107], ["O", 0.6974, 0.4741, 0.7858], ["Y", 0.865, 0.6973, 0.8239], ["O", 0.4237, 0.5399, 0.7251], ["Y", 0.4648, 0.7283, 0.4971], ["Y", 0.7583, 0.7393, 0.5364], ["O", 0.715, 0.3103, 0.8831], ["Y", 0.3347, 0.5134, 0.5921], ["Y", 0.6651, 0.49, 0.9074], ["O", 0.9527, 0.3386, 0.6976], ["O", 0.6243, 0.1193, 0.4503], ["O", 0.1061, 0.1964, 0.6405], ["Y", 0.9987, 0.7748, 0.7184], ["Y", 0.5632, 0.9942, 0.5629], ["O", 0.1604, 0.8553, 0.883], ["O", 0.0056, 0.9835, 0.726], ["O", 0.2016, 0.7442, 0.7407], ["O", 0.586, 0.8839, 0.6387], ["O", 0.7633, 0.2832, 0.4828], ["O", 0.19, 0.2079, 0.56], ["Y", 0.9303, 0.4839, 0.5593], ["Al", 0.0489, 0.1934, 0.589], ["O", 0.5382, 0.7732, 0.9464], ["O", 0.127, 0.6383, 0.4465], ["O", 0.0609, 0.6261, 0.8421], ["Al", 0.745, 0.884, 0.6595], ["O", 0.2381, 0.1843, 0.7227], ["Y", 0.2691, 0.8548, 0.6184], ["O", 0.7115, 0.9855, 0.7054], ["O", 0.3231, 0.3714, 0.6474], ["O", 0.6911, 0.6397, 0.8649], ["O", 0.2095, 0.0323, 0.9576], ["O", 0.3692, 0.8787, 0.9848], ["O", 0.3087, 0.6039, 0.8045], ["O", 0.1016, 0.1351, 0.8809], ["O", 0.7126, 0.5668, 0.9666], ["O", 0.8661, 0.8642, 0.4478], ["O", 0.6631, 0.1907, 0.5576], ["Y", 0.9704, 0.8662, 0.5962], ["Y", 0.5164, 0.2393, 0.8689], ["Al", 0.8256, 0.3834, 0.6655], ["O", 0.0332, 0.4696, 0.4885], ["Y", 0.3794, 0.1927, 0.7724], ["O", 0.7555, 0.9495, 0.5428], ["Y", 0.2244, 0.3598, 0.516], ["O", 0.5694, 0.7162, 0.7777], ["Al", 0.283, 0.5953, 0.7475], ["O", 0.8686, 0.3893, 0.9849], ["O", 0.1651, 0.4766, 0.7453], ["O", 0.8288, 0.1935, 0.7607], ["O", 0.7701, 0.2424, 0.646], ["O", 0.3006, 0.4512, 0.964], ["O", 0.9538, 0.693, 0.547], ["Y", 0.1672, 0.4399, 0.8215], ["O", 0.3967, 0.3693, 0.5483], ["O", 0.4794, 0.3489, 0.8087], ["Y", 0.3205, 0.1718, 0.6156], ["O", 0.4939, 0.9461, 0.4863], ["O", 0.4525, 0.2469, 0.9455], ["O", 0.2705, 0.8046, 0.4744], ["O", 0.3344, 0.625, 0.5329], ["Al", 0.3331, 0.5052, 0.9113], ["O", 0.0109, 0.8056, 0.9604], ["Y", 0.5133, 0.5526, 0.8159], ["O", 0.5669, 0.125, 0.8105], ["Y", 0.9167, 0.2526, 0.8771], ["O", 0.2227, 0.4074, 0.8878], ["O", 0.785, 0.7644, 0.6076], ["O", 0.2232, 0.1904, 0.4738], ["Y", 0.5097, 0.4194, 0.6776], ["O", 0.2226, 0.2482, 0.8109], ["O", 0.4231, 0.9955, 0.747], ["Al", 0.775, 0.6387, 0.6411], ["O", 0.988, 0.8297, 0.7905], ["O", 0.3442, 0.1247, 0.8755], ["O", 0.8035, 0.7426, 0.6866], ["O", 0.1559, 0.8462, 0.5597], ["O", 0.6153, 0.6219, 0.6506], ["O", 0.4766, 0.4712, 0.8871], ["Y", 0.8843, 0.1142, 0.6917], ["O", 0.0063, 0.0311, 0.4813], ["Y", 0.1608, 0.3353, 0.6914], ["Y", 0.5212, 0.04, 0.6879], ["Y", 0.2184, 0.9874, 0.7246], ["O", 0.581, 0.3875, 0.6091], ["O", 0.3556, 0.3719, 0.4489], ["O", 0.5228, 0.5208, 0.4798], ["Y", 0.1855, 0.0246, 0.5234], ["O", 0.0205, 0.244, 0.9483], ["O", 0.9353, 0.283, 0.5652], ["O", 0.2936, 0.662, 0.9088], ["O", 0.8634, 0.9785, 0.6409], ["Y", 0.5516, 0.9129, 0.7991], ["O", 0.9007, 0.7927, 0.8857], ["O", 0.6734, 0.7305, 0.4719], ["O", 0.1262, 0.6182, 0.9848], ["O", 0.7431, 0.8769, 0.818], ["O", 0.2182, 0.9918, 0.8024], ["O", 0.3507, 0.0081, 0.5709], ["Y", 0.0855, 0.6815, 0.908], ["O", 0.7402, 0.5315, 0.5443], ["O", 0.8838, 0.0675, 0.8595], ["O", 0.9713, 0.3743, 0.8248], ["O", 0.0923, 0.818, 0.6514], ["O", 0.7157, 0.4344, 0.7032], ["O", 0.8652, 0.5083, 0.6318], ["Al", 0.5424, 0.7365, 0.6179], ["Y", 0.2324, 0.2251, 0.9275], ["Y", 0.6045, 0.391, 0.533], ["O", 0.5053, 0.8728, 0.8651], ["Y", 0.1451, 0.6775, 0.5223], ["O", 0.8851, 0.6188, 0.7549], ["Y", 0.8797, 0.0063, 0.7944], ["Al", 0.6433, 0.2393, 0.6111]]}, "definitions": "The barrier for holes is the channel's valence edge less the insulator's, and that for electrons is the insulator's conduction edge less the channel's. By our own rule, the glass's valence edge passes over one filled level for every 20 anions, which in oxides usually puts it 0.2 to 0.7 eV under the highest, and with nitrogen can put it further. Its conduction edge passes over up to as many empty levels that are spread over fewer than ten atoms.", "run_times": ["r²SCAN and HSE06 on the channel's crystal in our DFT code (8 atoms): 26 s on 16 vCPUs (Intel Xeon).", "melt, quench and vibrations of the glass with PET-MAD, 6 runs (100 atoms): 1,628 to 1,835 s each on 4 vCPUs (AMD EPYC, Intel Xeon).", "r²SCAN relaxation of the glass in our DFT code, 6 runs (100 atoms): 88 to 340 s each on 16 vCPUs (AMD EPYC, Intel Xeon).", "levels of the glass in our DFT code, once with HSE06 and twice with dielectric-dependent PBE0, 6 runs (100 atoms): 212 to 380 s each on 16 vCPUs (AMD EPYC, Intel Xeon).", "melt and quench of the insulator on the channel with PET-MAD, 10 runs (219 atoms): 498 to 783 s each on 16 vCPUs (Intel Xeon).", "r²SCAN relaxation of the stack in our DFT code, 10 runs (219 atoms): 92 to 165 s each on 16 vCPUs (AMD EPYC, Intel Xeon)."]}